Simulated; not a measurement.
{"formula": "CoIn3", "space_group": "P4_2/mnm", "property": "lattice thermal conductivity", "of": {"temperature_K": 600}, "method": {"name": "the phonons' Boltzmann equation with three-phonon, four-phonon and isotope scattering but none by electrons, and wave-like tunnelling between branches, on forces from r²SCAN", "program": "The DFT code, phono3py 4.13 and FourPhonon 1.3, with our own scripts for the force constants", "known_error": "In our test on six metals, against the lattice's part in published calculations that have the electrons' scattering, three came within 15% and three were about 2 to 4 times too high, and four carbides and nitrides that we checked for their high values were 4 to 9 times too high."}, "notes": ["The conductivity is a mean over directions, for the perfect lattice as it is at 0 K, whether or not that survives to this temperature.", "The force constants were fitted to the forces in 68 randomly displaced supercells, without the long-range forces of Born charges, which need a gap.", "In r²SCAN the crystal has no gap, or one of under 0.1 eV. Heat that electrons carry, which is most of a good metal's, is left out, and so is their scattering of phonons. In our test, InAs, InSb and black phosphorus, whose calculated gaps are under 0.1 eV, came within 13% of their measured conductivities. Cu, TiC and θ-TaN came within 15% of the lattice's part in published calculations that have that scattering, but W was 4 times as high. Al was about 2 to 3.5 times as high as published even without it. TiN, HfN, TaC and NbC, which were checked for their high values, were 4 to 9 times as high as published lattice parts.", "The strongest bonds set the cubic forces' share, which says little of a loosely held atom.", "The carriers' medians are weighted by the heat that each mode carries, and that of the free path needn't be the product of the other two. These medians follow whichever modes still carry the heat, so more scattering can raise them.", "Branches are counted from the lowest at each wavevector.", "The phonons' mesh has 567 wavevectors, and a listed mode's share of the heat is that of all its equivalent wavevectors together. The modes nearest Γ also stand for the longer waves that the mesh misses, so their shares, and those of the lowest frequencies, depend on the mesh. The four-phonon rates are sampled at random, so the lifetime and share of a mode that is scattered mostly that way can be far off.", "Tunnelling between branches is in the conductivity, and is left out of the shares of the heat and of the medians. Tunnelling isn't calculated again for any figure in grains, with one isotope or without four-phonon scattering.", "The grains' walls are taken to scatter every phonon.", "The heat capacity and the diffusivity too are the vibrations' alone.", "The supercells' electrons are smeared by 0.2 eV, which weakens any anomaly that comes from the Fermi surface.", "Wavevectors q are in the reciprocal axes of the conventional cell."], "caution": "Some of these results are doubtful; see the notes after them.", "values": {"conductivity_W_per_m_K": 0.93, "conductivity_by_axis_W_per_m_K": {"a": 0.98, "b": 0.98, "c": 0.85}, "isotopically_pure_conductivity_W_per_m_K": 0.93, "conductivity_in_100_nm_grains_W_per_m_K": 0.81, "lattice_thermal_diffusivity_mm2_per_s": 0.47, "isochoric_heat_capacity_MJ_per_m3_K": 2.0, "heat_carriers": {"median_free_path_nm": 7.2, "median_speed_km_per_s": 1.7, "median_lifetime_ps": 4.1, "percent_of_heat_capacity_that_carries_half_the_heat": 0.8}, "frequency_below_which_heat_is_carried_cm-1": {"50%": 37, "90%": 138}, "percent_of_heat_by_frequency_cm-1": {"0 to 20": 18, "20 to 40": 34, "40 to 60": 17, "60 to 80": 8, "80 to 100": 6, "100 to 120": 4, "120 to 140": 4, "140 to 160": 4, "160 to 180": 1, "over 180": 5}, "percent_of_heat_by_branch": {"1": 24, "2": 16, "3": 14, "4": 1, "5": 2, "6": 4, "7 to 48": 38}, "modes_that_carry_the_most_heat": [{"branch": 3, "at": "q = (1/9, 0, 0)", "equivalent_wavevectors": 4, "frequency_cm-1": 23, "speed_km_per_s": 4.0, "lifetime_ps": 15, "percent_of_heat": 5.2}, {"branch": 1, "at": "q = (1/9, 0, 0)", "equivalent_wavevectors": 4, "frequency_cm-1": 13, "speed_km_per_s": 2.3, "lifetime_ps": 44, "percent_of_heat": 5.0}, {"branch": 3, "at": "q = (0, 0, 1/7)", "equivalent_wavevectors": 2, "frequency_cm-1": 24, "speed_km_per_s": 3.4, "lifetime_ps": 25, "percent_of_heat": 4.1}, {"branch": 1, "at": "q = (1/9, 0, 1/7)", "equivalent_wavevectors": 8, "frequency_cm-1": 17, "speed_km_per_s": 1.8, "lifetime_ps": 25, "percent_of_heat": 3.4}, {"branch": 2, "at": "q = (1/9, 0, 1/7)", "equivalent_wavevectors": 8, "frequency_cm-1": 21, "speed_km_per_s": 2.3, "lifetime_ps": 12, "percent_of_heat": 2.7}, {"branch": 2, "at": "q = (1/9, 0, 0)", "equivalent_wavevectors": 4, "frequency_cm-1": 14, "speed_km_per_s": 2.4, "lifetime_ps": 22, "percent_of_heat": 2.7}, {"branch": 1, "at": "q = (1/9, 1/9, 1/7)", "equivalent_wavevectors": 8, "frequency_cm-1": 20, "speed_km_per_s": 1.7, "lifetime_ps": 20, "percent_of_heat": 2.1}, {"branch": 7, "at": "q = (2/9, 1/9, 0)", "equivalent_wavevectors": 8, "frequency_cm-1": 48, "speed_km_per_s": 3.2, "lifetime_ps": 5.7, "percent_of_heat": 1.9}], "heat_capacity_weighted_anharmonic_linewidth_percent_of_frequency": 5.7, "cubic_forces_at_classical_thermal_displacements_percent_of_harmonic": 27, "four_phonon_percent_of_heat_carrying_phonons_scattering": 20, "tunnelling_percent_of_conductivity": 26}, "structure": {"cell": {"a": 6.808, "c": 7.074}, "sites": [["Co", "4f", 0.1529, 0.1529, 0], ["In", "4c", 0, 0.5, 0], ["In", "8j", 0.3458, 0.3458, 0.2581]], "relaxed_in": "r²SCAN", "starting_structure": "a measured one from the Crystallography Open Database"}, "ground_state": {"method": "r²SCAN", "program": "dft", "energy_above_hull_meV_per_atom": 0, "magnetic_order": "none"}, "notes_on_the_results": {"notes": ["The conductivity would be 24% higher without four-phonon scattering, and unchanged in the relaxation-time approximation.", "Our own correction for the longest sound waves, which phono3py's mesh samples poorly, gives 10% of the conductivity.", "At 600 K its phonons are strongly damped. Heat then also shifts their frequencies, which is left out, and can change the value by a third or more.", "A separate calculation of its harmonic spectrum, by frozen waves, found no imaginary mode at its own wavevectors.", "The remaining notes are on the crystal's structure and ground state.", "Learned potentials relaxed some other structures of this formula and put them higher, and DFT didn't calculate them, so one may still be lower."]}, "run_times": {"this_property": ["Drawing of randomly displaced supercells: 1 s on 4 vCPUs (AMD EPYC).", "r²SCAN single point, 72 runs: from 28 s (48 atoms, 18 k-points) to 2.8 min (80 atoms, 36 k-points) on 16 vCPUs (AMD EPYC), summing to 73 min.", "phono3py and FourPhonon, phonon Boltzmann transport with three-phonon scattering and randomly sampled four-phonon processes, after a fit of force constants to given forces (16 atoms, 567 three-phonon q-points): 4.2 min on 16 vCPUs (AMD EPYC).", "Together these used 20 vCPU-hours."]}}